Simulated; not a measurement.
{"formula": "HfFe3B2", "space_group": "P6/mmm", "property": "electric field gradients and quadrupole couplings", "method": {"name": "r²SCAN", "program": "dft", "known_error": "In our tests on 74 crystals, none a known magnet or with a U, 83 quadrupole couplings lay typically 10% from the measured ones, but small ones can be far off, and in four salts with nearly degenerate d orbitals Fe's Mössbauer splittings were mostly 1.6 to 3 times too large."}, "notes": ["The gradients are for atoms at rest. Vzz is the tensor's principal value of largest size. A coupling is the size of eQVzz/h, for the isotope's tabulated quadrupole moment Q (Stone, IAEA, INDC(NDS)-0833, 2021).", "Spin–orbit coupling is left out, which can move the gradients at and beside Hf. In our tests it moved some heavy elements' by next to nothing, and Bi's in Bi₂Se₃ by over half.", "The gradients are those of the magnetic state, whose order, uneven filling of the orbitals or slight distortion can give a site a gradient or an asymmetry that the structure's symmetry forbids. Where it makes a site's atoms differ, the largest is given. An NQR line leaves out the hyperfine field of that order, which would split it.", "The remaining notes are on the crystal's structure and ground state.", "r²SCAN puts the magnetic metals Cr, Fe and Co too low in energy beside many of their compounds, so one that has been made can seem unstable, most of all where that element is among its competing phases.", "r²SCAN can give a metal moments that are too large, or that the real one lacks, and can choose the wrong order."], "caution": "Some of these results are doubtful; see the notes after them.", "values": {"sites": {"Hf": {"Vzz_1e21_V_per_m2": -4.02, "asymmetry": 0.0, "isotope": "177Hf", "quadrupole_coupling_size_MHz": 328, "highest_NQR_line_MHz": 70.2}, "Fe": {"Vzz_1e21_V_per_m2": -3.85, "asymmetry": 0.42}, "B": {"Vzz_1e21_V_per_m2": -1.17, "asymmetry": 0.0, "Vzz_axis": "along c", "isotope": "11B", "quadrupole_coupling_size_MHz": 1.15, "highest_NQR_line_MHz": 0.573}}}, "structure": {"cell": {"a": 4.747, "c": 3.239}, "sites": [["Hf", "1a", 0, 0, 0], ["Fe", "3g", 0.5, 0, 0.5], ["B", "2c", "1/3", "2/3", 0]], "relaxed_in": "r²SCAN", "starting_structure": "a calculated one, made by putting other elements into a structure from the Materials Project or the Crystallography Open Database and relaxing it with the learned potential PET-OMat"}, "ground_state": {"method": "r²SCAN", "program": "dft", "energy_above_hull_meV_per_atom": 218, "magnetic_order": "ferromagnetic", "kind_of_order_is_decided_in_this_method": false}, "notes_on_the_results": {"notes": ["By Löwdin's projections, B's p orbital along the axis of Vzz holds 1.04 electrons, and the two across it 0.88 each on average. These counts move charge from anions to cations, so they compare only between sites with like neighbours, and to about 0.03 electron. In our tests an imbalance of under 0.2 electron followed the gradient poorly.", "At Hf and Fe, a coarser mesh of k-points may change the gradient by up to a quarter, or by 0.04 × 10²¹ V/m² where it is small.", "The remaining notes are on the crystal's structure and ground state.", "The magnetic order is undecided, since the lowest states are too close to rank with confidence."]}, "run_times": {"this_property": ["r²SCAN single point with electric field gradients, 2 runs (6 atoms, spin-polarised): 21 s (3,920 k-points) and 35 s (7,225 k-points) on 16 vCPUs (AMD EPYC).", "r²SCAN single point (6 atoms, 1,815 k-points, spin-polarised): 41 s on 4 vCPUs (AMD EPYC).", "Together these used 18 vCPU-minutes."]}}